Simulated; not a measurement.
{"formula": "AgScS2", "space_group": "P-3m1", "property": "electronic permittivity and Born charges", "method": {"name": "HSE06 perturbation theory, with the ions held, on the structure from r²SCAN", "program": "dft", "known_error": "In our tests of HSE06 on 19 crystals without moments, the electronic permittivity was typically 2% from the measured one, and at worst 35% too low."}, "notes": ["The indices and the reflectance, at normal incidence, hold well below the gap and above the vibrations, and the polarisability is by Clausius and Mossotti's relation. A single permittivity is a mean over directions, and the single index and the reflectance follow from the mean electronic permittivity. The principal indices are listed lowest first, and the birefringence is their spread.", "Tensors have x along a and y in the plane of a and b, and a Born tensor is that of the atom at its site's listed position, with a row for each direction of the field.", "The structure's stability wasn't tested in HSE06.", "The remaining notes are on the crystal's structure and ground state.", "r²SCAN puts Cu's and Ag's filled d levels too high, so such a compound's gap is typically 0.6 to 1.1 eV too narrow, and can close."], "caution": "Some of these results are doubtful; see the notes after them.", "values": {"electronic_permittivity": 7.69, "refractive_index": 2.77, "principal_refractive_indices": [2.77, 2.77, 2.778], "birefringence": 0.009, "reflectance_below_the_gap": 0.221, "electronic_polarisability_Å3_per_formula_unit": 12.7, "electronic_permittivity_tensor": [[7.67, 0, 0], [0, 7.67, 0], [0, 0, 7.72]], "born_charges_e": [{"site": "Ag", "mean": 1.49, "tensor": [[1.48, 0, 0], [0, 1.48, 0], [0, 0, 1.51]]}, {"site": "Sc", "mean": 3.82, "tensor": [[4.18, 0, 0], [0, 4.18, 0], [0, 0, 3.1]]}, {"site": "S", "mean": -2.66, "tensor": [[-2.83, 0, 0], [0, -2.83, 0], [0, 0, -2.31]]}]}, "structure": {"cell": {"a": 3.718, "c": 6.434}, "sites": [["Ag", "1a", 0, 0, 0], ["Sc", "1b", 0, 0, 0.5], ["S", "2d", "1/3", "2/3", 0.2739]], "relaxed_in": "r²SCAN", "starting_structure": "a calculated one from the Open Quantum Materials Database"}, "ground_state": {"method": "r²SCAN", "program": "dft", "energy_above_hull_meV_per_atom": 0, "magnetic_order": "none"}, "notes_on_the_results": {"notes": ["Where the gap without exact exchange is narrow or closed, as it is here, HSE06's electronic permittivity can be far off."]}, "run_times": {"this_property": ["HSE06 single point (4 atoms, 75 k-points): 5 s on 16 vCPUs (AMD EPYC).", "HSE06 DFPT permittivity and Born charges with their ground state (4 atoms, 75 k-points, 600-point k-mesh for the field's response in a reduced basis, 864-point k-mesh for the sum of the electric susceptibility, 32-point k-mesh for the exact exchange in that response): 3.1 min on 16 vCPUs (AMD EPYC).", "Together these used 51 vCPU-minutes."]}}